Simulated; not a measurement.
{"formula": "NiPt5", "space_group": "Cmmm", "property": "magnetocrystalline anisotropy and orbital moments", "method": {"name": "r²SCAN with spin–orbit coupling, in the projected form, by second variation, summed by tetrahedra", "program": "dft", "known_error": "On 20 ferromagnetic metals in our tests, given their measured structures and orders, it had the measured easy direction for 16 and the anisotropy constant within a factor of two for 10, but another order can reverse its sign. r²SCAN has no unique form for spins that can tilt. On 60 random magnets with small cells, in the DFT code but with smearing, older PAW data and coarser k-meshes, the spin–orbit part in its multicollinear form, which we trust less, differed from the projected form's by a median of 21%, and had the other sign for 6. In the projected form, second variation came within 10% of self-consistent runs for 56 of the 58 of those that had both."}, "notes": ["These values belong to the calculated collinear order, which may well not be the real one, and another order would have others.", "The anisotropy field is 2K/M, the magnetic hardness is √(K/μ₀M²), and the bound on the energy product is for a coercivity as large as that field.", "With so heavy an element, second variation can be a third off a self-consistent result.", "The anisotropy is for 0 K, and includes the dipolar energy. We haven't tested the orbital moments against measurements.", "An element's sites are numbered as they come in the structure.", "The remaining notes are on the crystal's structure and ground state.", "r²SCAN can give a metal moments that are too large, or that the real one lacks, and can choose the wrong order."], "caution": "The crystal's structure or ground state is in some doubt; see the notes after the results.", "structure": {"cell": {"a": 3.875, "b": 11.663, "c": 3.906}, "sites": [["Ni", "2a", 0, 0, 0], ["Pt", "2c", 0.5, 0, 0.5], ["Pt", "4i", 0, 0.3403, 0], ["Pt", "4j", 0, 0.1653, 0.5]], "relaxed_in": "r²SCAN", "starting_structure": "a calculated one from the Alexandria database"}, "values": {"anisotropy_constant_MJ_per_m3": 0.99, "anisotropy_energy_meV_per_magnetic_atom": 0.54, "easy_axis": "[−0.08 1 0]", "hard_axis": "c", "direction_is_clear_of_the_k_point_error": true, "anisotropy_field_T": 9.3, "magnetic_hardness_parameter": 4.16, "bound_on_the_energy_product_kJ_per_m3": 14, "spin_magnetisation_T": 0.27, "orbital_moments_μB": {"spins along [−0.08 1 0]": {"Ni": 0.019, "Pt1": 0.062, "Pt2": 0.03, "Pt3": 0.043}, "spins along [1 0.01 0]": {"Ni": 0.02, "Pt1": 0.052, "Pt2": 0.03, "Pt3": 0.046}}}, "ground_state": {"method": "r²SCAN", "program": "dft", "energy_above_hull_meV_per_atom": 0, "magnetic_order": "ferromagnetic", "kind_of_order_is_decided_in_this_method": false}, "notes_on_the_results": {"notes": ["Spin–orbit coupling is added to the collinear state by second variation. In r²SCAN the spin moments within atomic spheres are Ni 1.24, Pt1 0.19, Pt2 0.17, Pt3 0.17 μB.", "The easiest direction is [−0.08 1 0]. Spins along [1 0.01 0] cost 0.54 meV per magnetic atom more, and along c, the hardest, 0.71. The barrier between the first two is K = 0.99 MJ/m³, to within about 0.12 from the k-points and how they are summed. The order has less symmetry than the crystal, and these directions are for one of its domains.", "In meV per magnetic atom, the energy along [1 0.01 0] less that along [−0.08 1 0] is made of +0.41 from spin–orbit coupling in second variation with smearing, +0.13 from removing the smearing and +0.00 from the dipolar fields between the atoms (without a sample's shape). Half the change in each element's spin–orbit energy is Ni −0.04, Pt +0.29. That splits what two elements cause together equally between them, and would add up to the first part if second order were exact. Here the shares add up to +0.25, which is far from it, so they are at best a rough guide to which element causes the anisotropy.", "Orbital moments are means over a site's atoms, projected on orthogonalised (Löwdin) atomic orbitals, in second variation, and positive where parallel to the atom's spin.", "The dipolar part is summed over the spin density of the run without spin–orbit coupling. It leaves out each atom's field on itself, taking an atom to be all the points that lie nearest to it.", "In its projected form, r²SCAN sees the spin density only along the direction that is being tested, so a tilt of the spins away from that direction has no exchange field.", "By the DFT code's own check, second variation's spin–orbit part may be off even in sign, through terms of higher order in the coupling or too coarse a k-mesh.", "The finest k-mesh has 6,615 points. The directions' energies are summed on it by tetrahedra, which have no smearing but converge more slowly with the k-mesh. The density, the spin and orbital moments and the elements' shares have a Gaussian smearing of 0.1 eV. The PAW data and the cutoff, of 627 eV, are the defaults of the DFT code.", "The remaining notes are on the crystal's structure and ground state.", "A distortion to a lower symmetry strains the crystal by up to 0.3% and shifts atoms by up to 0.02 Å, which is averaged out in the structure that is given."]}, "run_times": {"this_property": ["r²SCAN single point (12 atoms, 245 k-points, spin-polarised): 44 s on 8 vCPUs (Intel Xeon).", "NumPy and SciPy, dipolar sum over the spin density: 4 s on 8 vCPUs (Intel Xeon).", "r²SCAN single point with force-theorem magnetic anisotropy, continued from the converged state, 2 runs (12 atoms, 245 k-points, spin-polarised): 8.1 min (1,960-point k-mesh for the non-self-consistent bands) and 19 min (6,615-point k-mesh for the non-self-consistent bands) on 8 vCPUs (Intel Xeon).", "Together these used 3.7 vCPU-hours."]}}